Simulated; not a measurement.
{"formula": "LiPbInO4", "space_group": "Imma", "property": "spin–orbit splittings at the band edges", "method": {"name": "r²SCAN with spin–orbit coupling", "program": "dft", "known_error": "In our tests on 11 semiconductors with no atom heavier than tellurium, r²SCAN's split-off energies were typically 5% under the measured ones (in Carrier and Wei, arXiv:cond-mat/0403409), while its gaps are usually too narrow, and its spin splittings have had only one test against measurement (Sakano et al., arXiv:1205.3005)."}, "notes": ["The bands, and so the gap, were made self-consistent with spin–orbit coupling, with no atom moved.", "The crystal has an inversion, which with time reversal keeps every level twofold, so no band's spins are split.", "The remaining notes are on the crystal's structure and ground state.", "The gap of an oxide of Zn, Cd, In or tetravalent Sn in r²SCAN is often half the real one."], "values": {"r²SCAN_gap_without_the_coupling_eV": 1.67, "r²SCAN_gap_with_the_coupling_eV": 1.69, "valence_top_at": "Γ", "conduction_bottom_at": "Γ", "valence_spin_splitting_meV": 0, "valence_spin_splitting_coefficient_α_eV_Å": 0, "conduction_spin_splitting_meV": 0, "conduction_spin_splitting_coefficient_α_eV_Å": 0}, "structure": {"cell": {"a": 6.397, "b": 6.526, "c": 9.088}, "sites": [["Li", "4e", 0, 0.25, 0.6314], ["Pb", "4a", 0, 0, 0], ["In", "4c", 0.25, 0.25, 0.25], ["O", "8h", 0, 0.0224, 0.2378], ["O", "8i", 0.2332, 0.25, 0.0079]], "relaxed_in": "r²SCAN", "starting_structure": "a calculated one from the Alexandria database"}, "ground_state": {"method": "r²SCAN", "program": "dft", "energy_above_hull_meV_per_atom": 11, "magnetic_order": "none"}, "notes_on_the_results": {"notes": ["Without the coupling, neither edge is a threefold level that lies clear of the other bands, so no split-off energy is given."]}, "run_times": {"this_property": ["r²SCAN+SOC single point with band energies (14 atoms, 48 k-points, with a search for the band edges over many further k-points): 8 s on 16 vCPUs (AMD EPYC)."]}}